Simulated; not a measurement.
{"formula": "CsAlGeO4", "space_group": "Imm2", "property": "spin–orbit splittings at the band edges", "method": {"name": "r²SCAN with spin–orbit coupling", "program": "dft", "known_error": "In our tests on 11 semiconductors with no atom heavier than tellurium, r²SCAN's split-off energies were typically 5% under the measured ones (in Carrier and Wei, arXiv:cond-mat/0403409), while its gaps are usually too narrow, and its spin splittings have had only one test against measurement (Sakano et al., arXiv:1205.3005)."}, "notes": ["The bands, and so the gap, were made self-consistent with spin–orbit coupling, with no atom moved.", "Coordinates of k are in the reciprocal axes of the conventional cell.", "The remaining notes are on the crystal's structure and ground state.", "The gap in r²SCAN is typically 20 to 30% too narrow, by our tests."], "caution": "The crystal's structure or ground state is in some doubt; see the notes after the results.", "structure": {"cell": {"a": 5.62, "b": 8.86, "c": 9.699}, "sites": [["Cs", "2a", 0, 0, 0], ["Cs", "2b", 0, 0.5, 0.0973], ["Al", "4d", 0, 0.193, 0.3859], ["Ge", "4d", 0, 0.3089, 0.7212], ["O", "2a", 0, 0, 0.4043], ["O", "2b", 0, 0.5, 0.7653], ["O", "4d", 0, 0.2877, 0.5447], ["O", "8e", 0.2472, 0.2687, 0.2959]], "relaxed_in": "r²SCAN", "starting_structure": "a calculated one, made by putting other elements into a structure from the Materials Project or the Crystallography Open Database and relaxing it with the learned potential PET-OMat"}, "values": {"r²SCAN_gap_without_the_coupling_eV": 4.56, "r²SCAN_gap_with_the_coupling_eV": 4.56, "valence_top_at": "near k = (0, 0.75, 0)", "conduction_bottom_at": "Γ", "valence_spin_splitting_meV": 6, "conduction_spin_splitting_meV": 0, "conduction_spin_splitting_coefficient_α_eV_Å": "under 0.05"}, "ground_state": {"method": "r²SCAN", "program": "dft", "energy_above_hull_meV_per_atom": 21, "magnetic_order": "none"}, "notes_on_the_results": {"notes": ["Without the coupling, neither edge is a threefold level that lies clear of the other bands, so no split-off energy is given.", "Spins at the valence edge: the band's two branches lie 5.6 meV apart. The edge lies 0.177 Å⁻¹ from the zone-boundary point k = (0, 0, 1), where time reversal makes them meet, and 6.6 meV higher than the band there. That is more than the splitting, so the edge has been moved by something else, and no linear coefficient describes it.", "Spins at the conduction edge: the band's two branches lie within 1 meV of each other. Near Γ they have no splitting that is linear in k, or one with a coefficient under 0.05 eV Å. The fit gives about 0.009, which is too small to be resolved here.", "The remaining notes are on the crystal's structure and ground state.", "The crystal lies 21 meV per atom above another structure of this formula, one built by analogy with a form of CsAlSiO₄, in space group Pna2_1."]}, "run_times": {"this_property": ["r²SCAN+SOC single point with band energies (14 atoms, 45 k-points, with a search for the band edges over many further k-points): 24 s on 16 vCPUs (AMD EPYC)."]}}